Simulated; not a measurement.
{"formula": "BAs", "space_group": "F-43m", "property": "a dopant's or impurity's charge states, levels and formation energy", "of": {"defect": "Si on B's site"}, "series": ["Guests on B's site in BAs (F-43m)", "Si on B's site in different crystals"], "results": {"r²SCAN": {"method": {"name": "r²SCAN supercell at one k-point, searched from several starting structures in PBEsol, corrected for its size, and set against HSE06's band edges, with the energies of the states that are stable or nearly so from a larger supercell of 128 atoms at four k-points", "program": "VASP 6.6.1 for the supercells and the alignment of the band edges, and our DFT code for the host's permittivities, gap in HSE06 and competing phases, with our own scripts for the search, the relaxations and the size correction", "known_error": "As it's run here, 16 levels of single donors were 0.12 eV from measured ones on average, or 39% of their mean depth. It gave no value for 4 more, which may be the harder ones. The tests of the method as it's run here weren't blind: the calculation, and our rules for which values count, were refined after results on those cases had been seen, though nothing was fitted to them. With earlier builds and no larger supercell, a blind test missed our pass mark on 20 donors, whose depths were 0.15 eV from measured ones on average (75% of the mean depth). Formation energies were checked only for 8 interstitial 3d metals in Si, and were 0.43 eV (16%) from measured ones on average, and mostly too low.", "formation_energies": "They are VASP's, all lowered by 0.03 eV, which is our DFT code's difference from it on single points at a charge of +1, each with its own elements. That is because VASP's PAW files here are lighter."}, "values": {"host_band_gap_in_HSE06_eV": 1.83, "stable_charges": [1, 0], "further_charges_may_be_stable": true, "transition_levels": [{"charges": "+1/0", "rests_on": "a hydrogen-like model with r²SCAN's band mass", "above_valence_band_eV": 1.78, "below_conduction_band_eV": 0.05, "kind": "shallow donor"}], "formation_energy_with_fermi_level_at_valence_band_top_eV": {"+1": 0.87, "0": 2.65}, "formation_energy_with_fermi_level_in_mid_gap_eV": 1.78, "growth_for_these_energies": {"favours_the_defect": "most", "chemical_potentials_from_elements_at_0_K_eV": {"Si": -0.33, "B": -0.24}, "in_equilibrium_with": ["the phases into which the crystal would decompose, in its place", "elemental As", "solid SiAs₂ from the Materials Project", "solid B₆As from the Materials Project"]}}, "bader_charges": {"method": "Bader's partition of r²SCAN's density in our DFT code, on VASP's structures and spins, in units of e. They are usually much smaller than formal charges.", "by_the_cell's_charge": {"+1": {"guest": 2.05, "atom_that_it_replaces": 0.21, "nearest_neighbours": [{"element": "As", "count": 4, "mean_charge": -0.7, "in_the_perfect_crystal": -0.21}]}}}, "second_code": {"method": "Our DFT code repeated the stable states in r²SCAN as single points on VASP's structures and spins, with its own PAW files and its own energies of the elements. It then searched each for a lower electronic state, with the spin free and the atoms held. The structures, the band edges, any change in a larger supercell and any hydrogen-like estimate are taken from the first calculation, so those aren't checked.", "formation_energy_from_the_elements_in_mid_gap": {"VASP_eV": 1.73, "dft_eV": 1.69, "difference_as_percent": -1.9}, "search_by_charge": {"+1": "It found no state more than 0.05 eV lower."}}}, "HSE06": {"method": {"name": "HSE06 supercell at one k-point, with the atoms relaxed from where r²SCAN left them after a search in PBEsol, and corrected for its size, with r²SCAN's changes of energy in a larger supercell of 128 atoms at four k-points", "program": "Our DFT code, after the semilocal runs in VASP 6.6.1, with our own scripts for the search, the relaxations and the size correction", "known_error": "As it's run here, 19 levels of single donors were 0.10 eV from measured ones on average, or 32% of their mean depth. It gave no value for 1 more, which may be the harder ones. The tests of the method as it's run here weren't blind: the calculation, and our rules for which values count, were refined after results on those cases had been seen, though nothing was fitted to them. With an earlier build of VASP, no larger supercell and the atoms held, a blind test missed our pass mark on 20 donors, whose depths were 0.13 eV from measured ones on average (59% of the mean depth)."}, "values": {"host_band_gap_eV": 1.83, "stable_charges": [1, 0], "further_charges_may_be_stable": true, "transition_levels": [{"charges": "+1/0", "rests_on": "a hydrogen-like model with r²SCAN's band mass", "above_valence_band_eV": 1.78, "below_conduction_band_eV": 0.05, "kind": "shallow donor"}]}}, "DD-RSH-CAM": {"method": {"name": "DD-RSH-CAM supercell at one k-point, with the atoms relaxed from where r²SCAN left them after a search in PBEsol, and corrected for its size, with r²SCAN's changes of energy in a larger supercell of 128 atoms at four k-points", "program": "Our DFT code, after the semilocal runs in VASP 6.6.1, with our own scripts for the search, the relaxations and the size correction", "known_error": "As it's run here, 20 levels of single donors were 0.15 eV from measured ones on average, or 50% of their mean depth, and mostly too deep. The tests of the method as it's run here weren't blind: the calculation, and our rules for which values count, were refined after results on those cases had been seen, though nothing was fitted to them. With an earlier build of VASP, no larger supercell and the atoms held, a blind test missed our pass mark on 17 donors, whose depths were 0.19 eV from measured ones on average (79% of the mean depth)."}, "values": {"host_band_gap_eV": 1.79, "stable_charges": [1, 0], "further_charges_may_be_stable": true, "transition_levels": [{"charges": "+1/0", "rests_on": "a hydrogen-like model with r²SCAN's band mass", "above_valence_band_eV": 1.75, "below_conduction_band_eV": 0.05, "kind": "shallow donor"}]}}}, "agreement": "The functionals r²SCAN, HSE06 and DD-RSH-CAM agree that this defect can turn positive (a donor level), and that it is stable at a charge of +1 and 0. A level counts here however deep it is, and needn't dope the crystal. Further charges may be stable in each. The one level that can be compared is (+1/0): r²SCAN, HSE06 and DD-RSH-CAM make it shallow by the same hydrogen-like model, and differ by 1% of the gap. These results aren't independent: the hybrids start from r²SCAN's structures and spins, or from each other's, and try no other charge, and r²SCAN takes HSE06's band edges.", "formation_energy_from_the_elements_in_mid_gap": {"about": "The guest comes from its element at 0 K, and any atom that it replaces returns to its own, so no compound limits their chemical potentials. The Fermi level is in the middle of HSE06's gap, and each method has its own lowest charge there. The elements have r²SCAN's structures and magnetic orders in each method, but for weak moments and moves worth under 0.05 eV, and any change that r²SCAN found in a larger supercell is added in each. Unless it's noted otherwise, the r²SCAN and rev-vdW-DF2 values are VASP's, shifted by our DFT code's difference from it on single points in r²SCAN. The HSE06 value comes from the same code and supercells as its levels, with no dispersion forces. The rev-vdW-DF2 value comes from single points in VASP on r²SCAN's structures and spins, at each charge within 0.5 eV of the lowest in r²SCAN. HSE06's and rev-vdW-DF2's formation energies haven't been checked against measurements.", "r²SCAN": {"program": "VASP, shifted towards our DFT code", "charge": 1, "energy_eV": 1.69}, "HSE06": {"program": "our DFT code", "charge": 1, "energy_eV": 1.63, "by_charge_with_fermi_level_at_valence_band_top_eV": {"+1": 0.71}}, "rev-vdW-DF2": {"program": "VASP, shifted towards our DFT code", "charge": 1, "energy_eV": 1.79}, "agreement": {"on_the_sign": "they agree", "spread_eV": 0.16, "spread_as_percent_of_the_mean_size": 9}}, "explaining_quantities": {"about": "These are for the first supercell, and the charges that came out stable, except those whose energy is only an estimate. Each functional relaxes from the last one's structure, and stops once it's predicted to gain under 8 meV more (16 in r²SCAN, after its first step), so distances may be a few hundredths of an Å off its own minimum, or still the last one's. One k-point can split bonds that should be equal, by as much as 6% for a soft centre in a narrow gap, and so a splitting of that size doesn't show a real distortion. A guest's move off its site may be false too. Orbitals are Kohn–Sham ones at the supercell's one k-point, which misses the band edges, and count from that functional's own valence-band top with no correction for the cell's charge, so they aren't transition levels. The nearest atoms needn't all be bonded.", "host_band_edges_on_r²SCAN's_structure_with_the_mean_potentials_aligned": {"r²SCAN": {"valence_band_top_eV": 0.0, "conduction_band_bottom_eV": 1.37}, "HSE06": {"valence_band_top_eV": -0.3, "conduction_band_bottom_eV": 1.52}}, "host_static_permittivity_in_r²SCAN_principal_values": [9.4, 9.4, 9.4], "r²SCAN": {"moments_and_shares": "within VASP's atomic spheres", "nearest_atoms_of_the_replaced_atom_Å": {"As": [2.07, 2.07, 2.08, 2.08]}, "by_charge": {"+1": {"nearest_atoms_Å": {"As": [2.24, 2.25, 2.25, 2.25]}, "guest_off_its_site_Å": 0.02, "largest_move_of_a_host_atom_Å": 0.18, "the_cell's_moment_μB": 0, "highest_filled_orbital": {"eV": -0.38, "percent_on_the_guest": 1}, "lowest_empty_orbital": {"eV": 1.76, "percent_on_the_guest": 5}}}}, "HSE06": {"moments_and_shares": "Hirshfeld's and Voronoi's, in our DFT code", "nearest_atoms_of_the_replaced_atom_Å": {"As": [2.07, 2.07, 2.08, 2.08]}, "by_charge": {"+1": {"nearest_atoms_Å": {"As": [2.26, 2.26, 2.27, 2.27]}, "guest_off_its_site_Å": 0.02, "largest_move_of_a_host_atom_Å": 0.21, "the_cell's_moment_μB": 0, "highest_filled_orbital": {"eV": -0.45, "percent_on_the_guest": 2}, "lowest_empty_orbital": {"eV": 2.24, "percent_on_the_guest": 6}}}}, "DD-RSH-CAM": {"moments_and_shares": "Hirshfeld's and Voronoi's, in our DFT code", "nearest_atoms_of_the_replaced_atom_Å": {"As": [2.07, 2.07, 2.08, 2.08]}, "by_charge": {"+1": {"nearest_atoms_Å": {"As": [2.26, 2.26, 2.27, 2.27]}, "guest_off_its_site_Å": 0.02, "largest_move_of_a_host_atom_Å": 0.2, "the_cell's_moment_μB": 0, "highest_filled_orbital": {"eV": -0.44, "percent_on_the_guest": 2}, "lowest_empty_orbital": {"eV": 2.2, "percent_on_the_guest": 6}}}}}, "structure": {"host": {"relaxed_in": "r²SCAN", "relaxed_by": "our DFT code", "cell": {"a": 4.784}, "sites": [["B", "4a", 0, 0, 0], ["As", "4c", 0.25, 0.25, 0.25]], "starting_structure": "a measured one from the Crystallography Open Database"}, "defect_in_r²SCAN": {"supercell_vectors_Å": [[-7.177, 0.0, 7.177], [0.0, 7.177, 7.177], [-7.177, 7.177, 0.0]], "the_16_nearest_atoms_from_the_guest_by_charge_Å": {"+1": [["As", -1.29, -1.29, 1.31], ["As", 1.29, 1.29, 1.31], ["As", 1.3, -1.31, -1.29], ["As", -1.3, 1.3, -1.29], ["B", 0.01, 2.42, -2.4], ["B", -0.01, -2.42, -2.4], ["B", 2.42, 0.0, -2.4], ["B", -2.42, -0.01, -2.4], ["B", 2.41, 2.42, 0.01], ["B", -2.42, 2.42, 0.03], ["B", 2.41, -2.42, 0.03], ["B", -2.42, -2.42, 0.01], ["B", -0.01, 2.41, 2.43], ["B", -2.41, 0.01, 2.43], ["B", 2.41, -0.01, 2.43], ["B", 0.01, -2.41, 2.43]]}}}, "notes": {"on all the methods": ["Charges from +1 to −1 were calculated, in a supercell of 54 atoms whose images lie 10.1 Å apart. There, at one mean-value k-point, away from Γ, VASP relaxed 14 defect structures with PBEsol, and then, with r²SCAN, the best at each charge that the defect held. A relaxation stops, often at its first step in the second functional, once it is predicted to gain under 4 meV more in the first or 8 meV in the second (16 after its first step), and that gain is counted. One that runs out of steps may have up to 50 meV left. The size correction (after Kumagai and Oba) uses a static permittivity of 9.4. Of the structures in PBEsol, 4 began from random distortions, at a charge of +1. Where PBEsol left other forms near the best there, the lowest few were relaxed in r²SCAN too. That stage found no clearly lower state that is counted.", "At a charge of −1 the extra electrons spread widely from each of the search's usual starting structures that settled in PBEsol, whose conduction band lies too low. So four distorted starting structures were relaxed again at a k-point where that band lies 0.25 eV higher. None gave a settled structure with those electrons localised in the gap. A DX centre isn't ruled out.", "Only the nearest neighbours are listed, so longer bonds may be left out.", "Every value leaves out spin–orbit coupling, which in r²SCAN narrows the host's gap by 0.07 eV (5%).", "The host was relaxed with its symmetry kept. On a coarser k-mesh that both codes took, VASP's gap with the supercell's PAW files differs from our DFT code's in HSE06 by +0.004 eV (+0.2%), and in DD-RSH-CAM by +0.047 eV (+2.6%). The conduction-band bottom is set by our DFT code's gap, so depths below it from VASP's cells would change by as much against VASP's own.", "DD-RSH-CAM's share of exact exchange comes from the electronic permittivity in r²SCAN, and wasn't made self-consistent. Fitted to the screening in the random-phase approximation on r²SCAN's bands, its inverse range is 1.37 Å⁻¹.", "The search can still miss a lower structure. In 91 settled defects of a random sample, twelve further random starting structures at each charge that they held lowered the least energy at some Fermi level by over 0.1 eV in 11, in r²SCAN's first supercell. The median of those falls was 0.4 eV (17% of the gap), and the largest 1.9 eV. Counting unstable charges too, 27 of 424 states fell by over 0.1 eV. This record's values include no such further random structures.", "To scale any error here, 0.1 eV is 5.5% of this crystal's gap in HSE06. The tests and other runs of ours that the methods' notes cite mostly used earlier builds of the programs."], "on r²SCAN": ["Aligned by the mean electrostatic potential, HSE06's valence-band top lies 0.30 eV below r²SCAN's, and its conduction-band bottom 0.15 eV above r²SCAN's, whose gap is 1.37 eV with the supercell's settings. Unless it is said below, a deep level stays put while those edges move, so its depth changes by that edge's shift.", "With r²SCAN, VASP also relaxed the states that are stable or nearly so in a larger supercell, of 128 atoms whose images lie 13.5 Å apart, and corrected them likewise. That changed their energies by −0.07 eV at +1. In that cell they and the perfect crystal were last relaxed with four k-points in place of one, which by itself changed their energies by up to 0.01 eV. The results include those changes, while the structures are the first cell's. Any other charge takes the change of the nearest one that was repeated. Counting from the valence-band top, the first cell alone gave (+1/0) shallow, about 0.046 eV from the conduction-band bottom by a hydrogen-like model.", "The level (+1/0) is shallow: no deeper state of its electron was found by a search that began in PBEsol, and a hydrogen-like model with a calculated band mass of 0.29 free-electron masses binds it by roughly 0.046 eV.", "At a charge of +1, it has 4 As at 2.25 Å, where B had 4 As at 2.07 Å.", "These energies put the crystal 23 meV per atom above its competing phases of other formulas, which is within the functional's error, so it is taken as level with them, which narrows the chemical potentials' range or fixes them.", "The chemical potentials rest on energies at 0 K in r²SCAN, by our DFT code, of the elements, the host and any competing phases, each relaxed within its symmetry and searched for lower magnetic states in small cells. Those phases were picked from lists of known and predicted crystals by earlier calculations and learned potentials' estimates, so one may have been missed. Unmeasured cells that seem to be only the host with a little of the guest weren't counted."], "on HSE06": ["Our DFT code then relaxed the perfect cell and two of the defect's structures in HSE06, on the same lattice. The perfect cell's atoms hardly moved. The valence-band top is the perfect cell's highest level, moved by HSE06's step from its k-point to the true top, and the gap of 1.8 eV is HSE06's by our DFT code.", "At each structure's end our DFT code searched for a lower electronic state, with the net spin free. The atoms were held in that search, so it can miss a state that is lower only once they have moved. For the states that count it found none more than 0.03 eV lower.", "With r²SCAN, VASP also relaxed the states that are stable or nearly so in a larger supercell, of 128 atoms whose images lie 13.5 Å apart, and corrected them likewise. That changed their energies by −0.07 eV at +1. In that cell they and the perfect crystal were last relaxed with four k-points in place of one, which by itself changed their energies by up to 0.01 eV. HSE06 wasn't run in that cell, and its energies at those charges are given the same changes. Any other charge takes the change of the nearest one that was repeated.", "As the Fermi level rises through the gap, the defect's charge goes from +1 to 0. (+1/0) is shallow: no deeper state of its electron was found, and a hydrogen-like model with a calculated band mass of 0.29 free-electron masses binds it by roughly 0.046 eV. No negative state was found to be stable in the gap.", "Counting from the valence-band top, the study from r²SCAN's energies, in the same gap, has (+1/0) shallow, about 0.046 eV from the conduction-band bottom by a hydrogen-like model.", "At a charge of +1, it has 4 As at 2.26 Å, where B had 4 As at 2.07 Å.", "The defect's own relaxation in HSE06 gained 0.02 eV at +1 and 0.00 eV at 0.", "A shallow level's depth isn't the hybrid's own, since the model takes the mass and permittivity that the study in r²SCAN used."], "on DD-RSH-CAM": ["Our DFT code then relaxed the perfect cell and two of the defect's structures in DD-RSH-CAM, on the same lattice. The perfect cell's atoms hardly moved. The valence-band top is the perfect cell's highest level, moved by DD-RSH-CAM's step from its k-point to the true top, and the gap of 1.8 eV is DD-RSH-CAM's by our DFT code. DD-RSH-CAM's share of exact exchange falls from 100% at short range to 11% at long range, which is the inverse of the crystal's electronic permittivity, and is half way between at 0.3 Å.", "At each structure's end our DFT code searched for a lower electronic state, with the net spin free. The atoms were held in that search, so it can miss a state that is lower only once they have moved. For the states that count it found none more than 0.03 eV lower.", "With r²SCAN, VASP also relaxed the states that are stable or nearly so in a larger supercell, of 128 atoms whose images lie 13.5 Å apart, and corrected them likewise. That changed their energies by −0.07 eV at +1. In that cell they and the perfect crystal were last relaxed with four k-points in place of one, which by itself changed their energies by up to 0.01 eV. DD-RSH-CAM wasn't run in that cell, and its energies at those charges are given the same changes. Any other charge takes the change of the nearest one that was repeated.", "As the Fermi level rises through the gap, the defect's charge goes from +1 to 0. (+1/0) is shallow: no deeper state of its electron was found, and a hydrogen-like model with a calculated band mass of 0.29 free-electron masses binds it by roughly 0.046 eV. No negative state was found to be stable in the gap.", "Counting from the valence-band top, the study from r²SCAN's energies, in HSE06's gap of 1.8 eV, has (+1/0) shallow, about 0.046 eV from the conduction-band bottom by a hydrogen-like model.", "At a charge of +1, it has 4 As at 2.26 Å, where B had 4 As at 2.07 Å.", "The defect's own relaxation in DD-RSH-CAM gained 0.02 eV at +1 and 0.00 eV at 0.", "A shallow level's depth isn't the hybrid's own, since the model takes the mass and permittivity that the study in r²SCAN used."]}, "run_times": ["HSE06 single point, with a search for lower states, in our DFT code (54 atoms): 76 s on 8 vCPUs (AMD EPYC).", "HSE06 relaxation, with a search for lower states, in our DFT code, 3 runs (54 atoms): 43 to 380 s each on 8 vCPUs (AMD EPYC, Intel Xeon).", "HSE06 band edges of the host in our DFT code (2 atoms): 4 s on 16 vCPUs (AMD EPYC).", "DD-RSH-CAM single point, with a search for lower states, in our DFT code (54 atoms): 85 s on 8 vCPUs (AMD EPYC).", "DD-RSH-CAM relaxation, with a search for lower states, in our DFT code, 3 runs (54 atoms): 68 to 305 s each on 8 vCPUs (AMD EPYC, Intel Xeon).", "DD-RSH-CAM band edges of the host in our DFT code (2 atoms): 4 s on 16 vCPUs (AMD EPYC).", "HSE06 single point of a reference in our DFT code, 2 runs (2 to 12 atoms): 7 to 18 s each on 8 vCPUs (AMD EPYC).", "r²SCAN single point, with a search for lower states, in our DFT code, 2 runs (54 atoms): 49 to 53 s each on 8 vCPUs (Intel Xeon).", "r²SCAN single point of a reference in our DFT code, 2 runs (2 to 12 atoms): 2 to 3 s each on 8 vCPUs (AMD EPYC)."]}